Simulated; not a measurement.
{"formula": "Li4Fe2Cr3Ti3O16", "space_group": "P1", "property": "relaxed structure and formation energy", "method": {"name": "r²SCAN+U (U = 2.5 eV on Fe, 1 eV on Cr and 1.4 eV on Ti)", "program": "dft", "known_error": "On oxides and halides with a U in our tests, it missed measured formation enthalpies by 0.03 eV per atom and volumes by 1% on average. Its competing phases and elements may have used any of our builds. Put on one zero, their energies agreed within 0.13 meV per atom in nine of ten, but about one magnetic run in fifty ended in another state."}, "notes": ["The hull is built from a list of measured and predicted phases of these elements, in the same method. Most of those were relaxed by a learned potential and then loosely by DFT, which in a few left the potential's cell as it was.", "The energies of the metals with a U, and of O₂, F₂ and Cl₂, each have a shift that is fitted to measured formation enthalpies.", "A label such as Li1 counts that element's sites, in the structure's order.", "The formation energy is relative to bcc Li, Fe's fitted energy, Cr's fitted energy, Ti's fitted energy and O₂'s fitted energy.", "In our tests on oxides, the gap in r²SCAN with a U missed measured ones by 0.5 eV on average, and was about as often too wide as too narrow.", "r²SCAN+U can choose the wrong magnetic order, or give one to a crystal that really has none."], "caution": "Some of these results are doubtful; see the notes after them.", "values": {"formation_energy_eV_per_atom": -2.512, "energy_above_hull_meV_per_atom": 39, "band_gap_eV": 0.45, "gap_is_direct": false, "least_direct_gap_eV": 0.51, "density_g_per_cm3": 4.12, "volume_Å3_per_atom": 10.01, "magnetic_order": "ferrimagnetic", "kind_of_order_is_decided_in_this_method": true, "net_moment_μB_per_formula_unit": 2.0, "dimensions_of_bonding": 3, "is_polar": true, "nearest_neighbours_Å": {"Li–O": 1.75, "Cr–O": 1.86, "Ti–O": 1.88, "Fe–O": 1.97}, "neighbours": {"Li1 and Li2": "4 O at 1.75 to 1.98 Å [LiO₄, with angles of 92 to 124°]", "Li3 and Li4": "4 O at 1.92 to 2.00 Å [LiO₄ tetrahedron, angles 106 to 113°]", "Fe1 and Fe2": "6 O at 1.97 to 2.16 Å [FeO₆ octahedron, angles 74 to 97°]", "Cr1": "6 O at 1.86 to 2.02 Å [CrO₆ octahedron, angles 81 to 98°]", "Cr2 and Cr3": "6 O at 1.96 to 2.01 Å [CrO₆ octahedron, angles 79 to 99°]", "Ti1, Ti2 and Ti3": "6 O at 1.88 to 2.15 Å [TiO₆ octahedron, uneven bonds, angles 78 to 102°]", "O1": "1 Li at 1.76 Å, 2 Ti at 1.94 and 1.95 Å and 1 Cr at 1.96 Å", "O2": "1 Li at 1.75 Å, 1 Ti at 1.93 Å and 2 Cr at 1.95 and 1.96 Å", "O3, O5, O9, O10, O13, O14 and O16": "1 Ti at 1.88 to 2.00 Å, 1 Li at 1.89 to 1.96 Å, 1 Cr at 1.98 to 2.02 Å and 1 Fe at 1.97 to 2.16 Å", "O4 and O11": "2 Ti at 1.93 to 2.03 Å, 1 Li at 1.95 to 1.98 Å and 1 Fe at 2.05 to 2.15 Å", "O6": "1 Ti at 1.95 Å, 1 Li at 1.96 Å and 2 Cr at 1.97 Å", "O7": "1 Cr at 1.86 Å, 1 Li at 1.94 Å, 1 Fe at 2.05 Å and 1 Ti at 2.15 Å", "O8 and O15": "2 Cr at 1.90 to 2.01 Å, 1 Li at 1.92 to 1.98 Å and 1 Fe at 2.05 to 2.10 Å", "O12": "2 Ti at 1.95 and 1.96 Å, 1 Cr at 1.98 Å and 1 Li at 2.00 Å"}, "shortest_distances_of_other_pairs_Å": {"Li–Cr": 2.6, "Li–Ti": 2.72, "Cr–Ti": 2.86, "Cr–Cr": 2.88, "Ti–Ti": 2.89, "Fe–Ti": 3.05, "Fe–Cr": 3.1, "Li–Fe": 3.31, "Li–Li": 3.44}, "lowest_mixture_of_other_formulas": [{"formula": "Li5FeTi6O16", "space_group": "P2_1", "share_of_atoms": 0.5, "formation_energy_eV_per_atom": -2.933, "structure_is_from": "the Materials Project"}, {"formula": "LiFeCr4O8", "space_group": "F-43m", "share_of_atoms": 0.333, "formation_energy_eV_per_atom": -2.285, "structure_is_by_analogy": true}, {"formula": "Li2CrO4", "space_group": "R-3", "share_of_atoms": 0.083, "formation_energy_eV_per_atom": -2.08, "structure_is_from": "the Materials Project"}, {"formula": "LiFe5O8", "space_group": "P4_332", "share_of_atoms": 0.083, "formation_energy_eV_per_atom": -1.789, "structure_is_from": "the Materials Project"}], "energy_above_that_mixture_meV_per_atom": 39}, "structure": {"cell": {"a": 5.827, "b": 5.839, "c": 9.486, "alpha": 90.23, "beta": 89.95, "gamma": 60.23}, "sites": [["Li", "1a", 0, 0, 0], ["Li", "1a", -0.002, 0.0128, 0.4964], ["Li", "1a", 0.3357, 0.3381, 0.5977], ["Li", "1a", 0.6609, 0.6846, 0.1014], ["Fe", "1a", 0.34, 0.3468, 0.0022], ["Fe", "1a", 0.6758, 0.6692, 0.5016], ["Cr", "1a", 0.1763, 0.6789, 0.287], ["Cr", "1a", 0.6605, 0.1794, 0.2805], ["Cr", "1a", 0.8308, 0.8389, 0.7814], ["Ti", "1a", 0.1618, 0.1974, 0.272], ["Ti", "1a", 0.3422, 0.8349, 0.7763], ["Ti", "1a", 0.8391, 0.3455, 0.7814], ["O", "1a", 0.0025, 0.0082, 0.6817], ["O", "1a", 0.0047, 0.0104, 0.1841], ["O", "1a", 0.0325, 0.5013, 0.16], ["O", "1a", 0.1642, 0.1717, 0.8933], ["O", "1a", 0.1668, 0.6837, 0.8929], ["O", "1a", 0.3298, 0.3444, 0.3909], ["O", "1a", 0.3276, 0.8398, 0.3921], ["O", "1a", 0.4716, 0.4991, 0.1637], ["O", "1a", 0.4765, 0.0508, 0.1559], ["O", "1a", 0.5181, 0.9679, 0.6556], ["O", "1a", 0.5201, 0.5226, 0.6604], ["O", "1a", 0.6635, 0.6725, 0.8912], ["O", "1a", 0.6783, 0.1746, 0.8945], ["O", "1a", 0.8402, 0.3344, 0.3947], ["O", "1a", 0.8507, 0.8385, 0.3872], ["O", "1a", 0.965, 0.5223, 0.6578]], "relaxed_in": "r²SCAN+U (U = 2.5 eV on Fe, 1 eV on Cr and 1.4 eV on Ti)", "before_relaxation": {"source": "a calculated one from the Materials Project", "space_group": "P1", "cell": {"a": 5.912, "b": 5.916, "c": 9.599, "alpha": 89.97, "beta": 89.65, "gamma": 60.17}, "sites": [["Li", "1a", 0, 0, 0], ["Li", "1a", 0.0014, 0.0052, 0.4975], ["Li", "1a", 0.3348, 0.3363, 0.5991], ["Li", "1a", 0.6644, 0.6751, 0.1022], ["Fe", "1a", 0.3389, 0.3419, 0.0042], ["Fe", "1a", 0.6746, 0.664, 0.5034], ["Cr", "1a", 0.174, 0.6701, 0.285], ["Cr", "1a", 0.6622, 0.1735, 0.2811], ["Cr", "1a", 0.8318, 0.8336, 0.7818], ["Ti", "1a", 0.1683, 0.1844, 0.2751], ["Ti", "1a", 0.3415, 0.8361, 0.7793], ["Ti", "1a", 0.8345, 0.3434, 0.7801], ["O", "1a", 0.0044, 0.0045, 0.6842], ["O", "1a", 0.0069, 0.0044, 0.1855], ["O", "1a", 0.0369, 0.491, 0.1601], ["O", "1a", 0.1655, 0.1698, 0.8922], ["O", "1a", 0.171, 0.6786, 0.8938], ["O", "1a", 0.3286, 0.3363, 0.3913], ["O", "1a", 0.3295, 0.8337, 0.3913], ["O", "1a", 0.4712, 0.4942, 0.1618], ["O", "1a", 0.4756, 0.0451, 0.1546], ["O", "1a", 0.5162, 0.963, 0.6555], ["O", "1a", 0.5207, 0.5208, 0.6604], ["O", "1a", 0.6627, 0.6663, 0.8916], ["O", "1a", 0.677, 0.1738, 0.8947], ["O", "1a", 0.8442, 0.3301, 0.395], ["O", "1a", 0.8511, 0.8302, 0.3904], ["O", "1a", 0.9635, 0.5159, 0.6568]]}}, "notes_on_the_results": {"notes": ["DFT reaches this structure both by itself and after a learned potential has taken the relaxation's first steps. No distortion of lower symmetry was looked for, except any that an order of spins or orbitals brings, so the crystal may be unstable against one.", "Through its 4 O, each Li shares edges with 0 to 2 Cr and 0 to 2 Ti, and corners with 3 Fe, 1 to 5 Cr and 1 to 5 Ti. Through its 6 O, Fe1 shares edges with 2 Cr and 1 Ti, and corners with 6 Li, 2 Cr and 4 Ti. Through its 6 O, Fe2 shares edges with 1 Cr and 2 Ti, and corners with 6 Li, 4 Cr and 2 Ti. Through their 6 O, Cr1 and Cr2 each share edges with 1 Li, 1 Fe, 2 Cr and 2 Ti, and corners with 4 Li and 2 Fe. Through its 6 O, Cr3 shares edges with 1 Li, 1 Fe and 4 Ti, and corners with 4 Li and 2 Fe. Through its 6 O, Ti1 shares edges with 1 Li, 1 Fe and 4 Cr, and corners with 4 Li and 2 Fe. Through their 6 O, Ti2 and Ti3 each share edges with 1 Li, 1 Fe, 2 Cr and 2 Ti, and corners with 4 Li and 2 Fe.", "No other structure of this formula was found to lie lower.", "Occupations of the d shells' natural orbitals, out of 1 for each spin, with U = 1 eV on Cr and 2.5 eV on Fe and 1.4 eV on Ti: Fe1, majority 1.00 × 3, 0.99 × 2 and minority 0.27, 0.25, 0.10, 0.08, 0.07; Fe2, majority 1.00 × 3, 0.99 × 2 and minority 0.27, 0.26, 0.09, 0.08, 0.07; Cr1, majority 0.98, 0.97, 0.44, 0.41, 0.35 and minority 0.32, 0.31, 0.19, 0.13 × 2; Cr2, majority 0.98, 0.96, 0.94, 0.33, 0.31 and minority 0.25 × 2, 0.10 × 2, 0.09. Other sites are left out.", "The electrons with a U may settle in several states, and this is the lowest that a search found in this cell.", "The band gap is indirect, from the zone-boundary point k = (0.5, 0.5, 0) to the zone-boundary point k = (0, 0.5, 0). Both edges of the gap belong to the minority spin. The least direct gap within one spin lies at the zone-boundary point k = (0, 0.5, 0). Here k is in the reciprocal axes of the conventional cell."]}, "run_times": {"relaxation_and_ground_state": ["The learned potential PET-OMat, first guess at the structure, which DFT may not use (28 atoms): 10 s on 4 vCPUs (Intel Xeon).", "r²SCAN+U single point, 75 runs: from 9 s (28 atoms, 24 k-points, spin-polarised, light settings) to 2.8 min (28 atoms, 192 k-points, spin-polarised) on 16 vCPUs, summing to 48 min.", "r²SCAN+U search for the lowest filling of the orbitals, 3 runs (28 atoms, 12 k-points, spin-polarised, light settings): 29 s to 2.5 min each on 4 vCPUs (AMD EPYC), summing to 4.5 min.", "r²SCAN+U relaxation, 8 runs (spin-polarised): from 38 s (28 atoms, 32 k-points, 7 steps) to 10 min (28 atoms, 168 k-points, 25 steps) on 16 vCPUs, summing to 23 min.", "r²SCAN+U single point with band energies, 3 runs (28 atoms, 168 k-points, spin-polarised): from 45 s (bands at 15 k-points) to 87 s (bands at 260 k-points) on 16 vCPUs (AMD EPYC), summing to 3.3 min.", "Together these used 20 vCPU-hours."]}}